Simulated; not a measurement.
{"formula": "Zr21S8", "space_group": "I4/m", "property": "Bader charges", "method": {"name": "r²SCAN, with Bader's analysis of the density", "program": "our DFT code", "known_error": "In our tests on over 100 crystals, our DFT code's and VASP's mean charges of an element differed by 0.01 e in the median, and by about 0.3 e at most, in perchlorates, where our DFT code's match a calculation with all the electrons."}, "notes": ["Sites are numbered by element in the order of the structure's list, and are given only where an element's atoms differ by 0.05 e or more.", "A Bader charge is not an oxidation state: in a salt it's usually smaller, and in an alloy it also counts how the atoms share the space.", "Our own script averages the atoms' charges, and gives any maximum of the density on a bond between two like atoms of a non-metal or metalloid to those atoms.", "Electrons between the atoms, as in an electride, count as an atom's unless the density has a maximum there."], "values": {"mean_charges_e": {"Zr": 0.62, "S": -1.64}, "charges_of_unlike_sites_e": {"Zr1": 0.81, "Zr2": 0.75, "Zr3": 0.25, "Zr4": 0.17, "Zr5": 0.93, "Zr6": 0.98}, "mean_basin_volumes_Å3": {"Zr": 19.4, "S": 20.9}}, "structure": {"cell": {"a": 17.984, "c": 3.55}, "sites": [["Zr", "2a", 0, 0, 0], ["Zr", "8h", 0.0329, 0.2735, 0], ["Zr", "8h", 0.0845, 0.5466, 0], ["Zr", "8h", 0.1909, 0.3961, 0], ["Zr", "8h", 0.1944, 0.8, 0], ["Zr", "8h", 0.3645, 0.4544, 0], ["S", "8h", 0.067, 0.1328, 0], ["S", "8h", 0.2053, 0.6458, 0]], "relaxed_in": "r²SCAN", "starting_structure": "a calculated one from the Materials Project"}, "ground_state": {"method": "r²SCAN", "program": "our DFT code", "energy_above_hull_meV_per_atom": 12, "magnetic_order": "none"}, "run_times": {"this_property": ["Our DFT code, r²SCAN single point with Bader charges (29 atoms, 160 k-points): 45 s on 16 vCPUs (AMD EPYC)."]}}